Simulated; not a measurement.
{"formula": "C24H32O5", "space_group": "P1", "property": "relaxed structure and formation energy", "method": {"name": "r²SCAN+rVV10", "program": "dft", "known_error": "On molecular and organic crystals with hydrogen in our tests, none with a Hubbard U, it put 14 formation energies 0.1 eV per atom below their measured enthalpies, and made volumes 5% too small, on average. Its competing phases and elements may have used any of our builds. Put on one zero, their energies agreed within 0.13 meV per atom in nine of ten, but about one magnetic run in fifty ended in another state."}, "notes": ["DFT took every step of the relaxation. No distortion of lower symmetry was looked for, except any that an order of spins or orbitals brings, so the crystal may be unstable against one.", "The hull is built from a list of measured and predicted phases of these elements, in the same method. Most of those were relaxed by a learned potential and then loosely by DFT, which in a few left the potential's cell as it was.", "The formation energy leaves out zero-point energy, which matters with so much hydrogen.", "The cohesive energy is relative to free atoms, and not to free molecules.", "An organic compound can lie far above the hull and still keep, since its bonds change only over high barriers.", "The groups are judged by their atoms' distances, and leave out bonds to metals.", "A label such as C1 counts that element's sites, in the structure's order.", "The formation energy is relative to graphite, H₂ molecules and O₂ molecules.", "Our list of phases has no other structure of this formula, so none was compared.", "In a crystal of molecules, the gap in r²SCAN+rVV10 was typically 35 to 45% narrower than by G₀W₀ in our tests."], "values": {"formation_energy_eV_per_atom": -0.211, "energy_above_hull_meV_per_atom": 167, "cohesive_energy_eV_per_atom": 4.7, "band_gap_eV": 3.6, "gap_is_direct": true, "least_direct_gap_eV": 3.6, "density_g_per_cm3": 1.27, "volume_Å3_per_atom": 8.6, "magnetic_order": "none", "covalent_groups_of_non_metals_per_formula_unit": {"C24H32O5": 1}, "dimensions_of_bonding": 0, "is_polar": true, "nearest_neighbours_Å": {"H–O": 0.98, "C–H": 1.08, "C–O": 1.22, "C–C": 1.38}, "neighbours": {"C1, C10, C11, C12, C15, C16, C18, C20 and C22": "1 H at 1.08 to 1.09 Å and 2 C at 1.38 to 1.40 Å (C–C–C 119 to 122°)", "C2 and C9": "2 H at 1.10 Å (107° apart), 1 O at 1.42 to 1.43 Å and 1 C at 1.49 to 1.50 Å (O–C–C 110°)", "C3, C5 and C6": "1 H at 1.10 Å, 1 O at 1.42 to 1.43 Å and 2 C at 1.52 to 1.54 Å", "C4": "3 H (1 at 1.09 and 2 at 1.10 Å) and 1 O at 1.42 Å", "C7": "1 H at 1.10 Å and 3 C (1 at 1.52 and 2 at 1.53 Å)", "C8, C13 and C23": "3 H at 1.09 Å and 1 C at 1.49 to 1.53 Å", "C14 and C21": "3 C at 1.39 to 1.50 Å", "C17 and C24": "1 O at 1.22 to 1.36 Å and 2 C at 1.39 to 1.51 Å", "C19": "2 H at 1.09 and 1.10 Å (107° apart) and 2 C at 1.51 and 1.52 Å (C–C–C 113°)", "H1, H2, H3, H4, H5, H6, H8, H9, H10, H11, H12, H13, H14, H15, H16, H17, H18, H19, H20, H21, H22, H23, H24, H25, H26, H27, H28, H29, H30, H31 and H32": "1 C at 1.08 to 1.10 Å", "H7": "1 O at 0.98 Å, facing 1 O at 1.75 Å (O–H···O 163°)", "O1": "1 H at 0.98 Å and 1 C at 1.43 Å", "O2, O3 and O5": "2 C at 1.36 to 1.43 Å (113 to 117° apart)", "O4": "1 C at 1.22 Å"}, "lowest_mixture_of_other_formulas": [{"formula": "CH4", "space_group": "I-43m", "share_of_atoms": 0.451, "formation_energy_eV_per_atom": -0.258, "structure_is_from": "the Materials Project"}, {"formula": "C", "share_of_atoms": 0.303}, {"formula": "H2O", "space_group": "R-3", "share_of_atoms": 0.246, "formation_energy_eV_per_atom": -1.067, "structure_is_from": "the Materials Project"}], "energy_above_that_mixture_meV_per_atom": 167}, "structure": {"cell": {"a": 5.472, "b": 8.143, "c": 12.202, "alpha": 88.21, "beta": 87.54, "gamma": 75.1}, "sites": [["C", "1a", 0, 0, 0], ["C", "1a", 0.0154, 0.6153, 0.5043], ["C", "1a", 0.0636, 0.5245, 0.2573], ["C", "1a", 0.1141, 0.208, 0.7423], ["C", "1a", 0.1736, 0.4236, 0.3602], ["C", "1a", 0.2396, 0.2321, 0.3398], ["C", "1a", 0.3242, 0.1191, 0.4408], ["C", "1a", 0.3908, 0.9321, 0.4104], ["C", "1a", 0.3742, 0.1308, 0.1596], ["C", "1a", 0.4905, 0.5881, 0.7118], ["C", "1a", 0.4902, 0.721, 0.7804], ["C", "1a", 0.5359, 0.2352, 0.9816], ["C", "1a", 0.5449, 0.1631, 0.4946], ["C", "1a", 0.5762, 0.1253, 0.0724], ["C", "1a", 0.6654, 0.5505, 0.6241], ["C", "1a", 0.6689, 0.8147, 0.762], ["C", "1a", 0.6942, 0.6036, 0.1315], ["C", "1a", 0.7225, 0.2292, 0.8995], ["C", "1a", 0.79, 0.5241, 0.2399], ["C", "1a", 0.8117, 0.0078, 0.0805], ["C", "1a", 0.8414, 0.6452, 0.6039], ["C", "1a", 0.844, 0.7765, 0.6746], ["C", "1a", 0.8695, 0.571, 0.0327], ["C", "1a", 0.9558, 0.1109, 0.9089], ["H", "1a", 0.0314, 0.6237, 0.0435], ["H", "1a", 0.0683, 0.3404, 0.7681], ["H", "1a", 0.074, 0.198, 0.3085], ["H", "1a", 0.1836, 0.9102, 0.0069], ["H", "1a", 0.1843, 0.464, 0.1883], ["H", "1a", 0.21, 0.611, 0.5259], ["H", "1a", 0.2284, 0.706, 0.2221], ["H", "1a", 0.1613, 0.1437, 0.4989], ["H", "1a", 0.2338, 0.8985, 0.3722], ["H", "1a", 0.1916, 0.2067, 0.1307], ["H", "1a", 0.2921, 0.1778, 0.6947], ["H", "1a", 0.3519, 0.4569, 0.3749], ["H", "1a", 0.3533, 0.0025, 0.1792], ["H", "1a", 0.3509, 0.5153, 0.7253], ["H", "1a", 0.3512, 0.7527, 0.8475], ["H", "1a", 0.3545, 0.3272, 0.9736], ["H", "1a", 0.4385, 0.851, 0.4836], ["H", "1a", 0.5552, 0.903, 0.3533], ["H", "1a", 0.4855, 0.2888, 0.5304], ["H", "1a", 0.6179, 0.0709, 0.5599], ["H", "1a", 0.6668, 0.4483, 0.5695], ["H", "1a", 0.6694, 0.9181, 0.8158], ["H", "1a", 0.6672, 0.5912, 0.3061], ["H", "1a", 0.6852, 0.3169, 0.8301], ["H", "1a", 0.6998, 0.1619, 0.4347], ["H", "1a", 0.7708, 0.6268, 0.9597], ["H", "1a", 0.7666, 0.3939, 0.2407], ["H", "1a", 0.848, 0.9217, 0.1511], ["H", "1a", 0.9422, 0.4336, 0.0233], ["H", "1a", 0.9833, 0.8497, 0.6605], ["H", "1a", 0.9571, 0.722, 0.446], ["H", "1a", 0.9616, 0.1914, 0.6919], ["O", "1a", 0.0708, 0.698, 0.2604], ["O", "1a", 0.1503, 0.0939, 0.8339], ["O", "1a", 0.4375, 0.2035, 0.2563], ["O", "1a", 0.4754, 0.6883, 0.1235], ["O", "1a", 1.0105, 0.4602, 0.4548]], "relaxed_in": "r²SCAN+rVV10", "before_relaxation": {"source": "a measured one from the Crystallography Open Database", "space_group": "P1", "cell": {"a": 5.645, "b": 8.273, "c": 12.505, "alpha": 87.45, "beta": 84.95, "gamma": 74.79}, "sites": [["C", "1a", 0, 0, 0], ["C", "1a", 0.0033, 0.6031, 0.499], ["C", "1a", 0.0608, 0.5179, 0.2526], ["C", "1a", 0.1142, 0.179, 0.7355], ["C", "1a", 0.1661, 0.4216, 0.353], ["C", "1a", 0.2416, 0.2316, 0.3352], ["C", "1a", 0.3318, 0.1254, 0.4348], ["C", "1a", 0.3627, 0.9392, 0.4163], ["C", "1a", 0.3785, 0.1247, 0.1589], ["C", "1a", 0.4842, 0.5753, 0.7089], ["C", "1a", 0.4896, 0.6991, 0.777], ["C", "1a", 0.5412, 0.2144, 0.979], ["C", "1a", 0.574, 0.1502, 0.4663], ["C", "1a", 0.5812, 0.1166, 0.0715], ["C", "1a", 0.6542, 0.5392, 0.6193], ["C", "1a", 0.6623, 0.7876, 0.7581], ["C", "1a", 0.7005, 0.5946, 0.1356], ["C", "1a", 0.7251, 0.2074, 0.8971], ["C", "1a", 0.7969, 0.5105, 0.2388], ["C", "1a", 0.8148, 0.0091, 0.0799], ["C", "1a", 0.8272, 0.6295, 0.5982], ["C", "1a", 0.8324, 0.7538, 0.6685], ["C", "1a", 0.8642, 0.5635, 0.0338], ["C", "1a", 0.9556, 0.1006, 0.9071], ["H", "1a", 0.012, 0.5993, 0.0416], ["H", "1a", 0.0649, 0.2971, 0.7521], ["H", "1a", 0.0989, 0.1979, 0.3116], ["H", "1a", 0.1561, 0.9265, 0.0075], ["H", "1a", 0.1674, 0.4698, 0.1886], ["H", "1a", 0.1706, 0.593, 0.519], ["H", "1a", 0.1765, 0.7099, 0.2225], ["H", "1a", 0.2059, 0.1603, 0.4954], ["H", "1a", 0.2081, 0.9225, 0.3971], ["H", "1a", 0.2209, 0.1883, 0.1333], ["H", "1a", 0.2664, 0.1551, 0.6896], ["H", "1a", 0.3153, 0.4564, 0.3669], ["H", "1a", 0.366, 0.0114, 0.1794], ["H", "1a", 0.3655, 0.5142, 0.7224], ["H", "1a", 0.3742, 0.7232, 0.8368], ["H", "1a", 0.3849, 0.2876, 0.9715], ["H", "1a", 0.4101, 0.8755, 0.4815], ["H", "1a", 0.4893, 0.9015, 0.3586], ["H", "1a", 0.5528, 0.2671, 0.4821], ["H", "1a", 0.624, 0.0814, 0.5294], ["H", "1a", 0.6505, 0.4532, 0.5734], ["H", "1a", 0.6669, 0.8716, 0.8055], ["H", "1a", 0.6888, 0.565, 0.2997], ["H", "1a", 0.6932, 0.2752, 0.835], ["H", "1a", 0.6996, 0.118, 0.4075], ["H", "1a", 0.778, 0.6261, 0.9751], ["H", "1a", 0.7916, 0.393, 0.2398], ["H", "1a", 0.8461, 0.9411, 0.142], ["H", "1a", 0.9087, 0.4448, 0.0188], ["H", "1a", 0.9507, 0.8154, 0.6557], ["H", "1a", 0.9587, 0.7003, 0.4502], ["H", "1a", 0.9864, 0.1509, 0.6988], ["O", "1a", 0.0527, 0.6923, 0.2568], ["O", "1a", 0.1504, 0.0824, 0.8318], ["O", "1a", 0.432, 0.2046, 0.2496], ["O", "1a", 0.4909, 0.6823, 0.1346], ["O", "1a", 0.9973, 0.4562, 0.4459]]}}, "measured": ["Measured at 213 K: a = 5.645 Å, b = 8.273 Å, c = 12.505 Å, α = 87.45°, β = 84.95° and γ = 74.79° (Journal of the American Chemical Society, 2006; COD 4110714). The relaxed volume is 6.5% smaller. In the measured cell, the relaxed fractional coordinates put the farthest atom 0.65 Å from its measured place."], "notes_on_the_results": {"notes": ["Its volume ends 6% smaller than in the measured structure from which it began. The calculation leaves out thermal and zero-point expansion.", "The strongest bonds, judged by their lengths, form separate C₂₄H₃₂O₅ groups, and the shortest contact between those is H–O at 1.75 Å. Between atoms other than H it is O–O at 2.70 Å.", "No moments survive from a start with parallel spins.", "The band gap is direct, at the zone-boundary point k = (0.5, 0.5, 0.5). Here k is in the reciprocal axes of the conventional cell."]}, "run_times": {"relaxation_and_ground_state": ["The learned potential PET-MAD, first guess at the structure, which DFT may not use (61 atoms): 36 s on 4 vCPUs (Intel Xeon).", "r²SCAN+rVV10 single point, 2 runs (61 atoms, 24 k-points, spin-polarised): 13 to 31 s each on 16 vCPUs.", "r²SCAN+rVV10 relaxation, 6 runs (61 atoms): from 9 s (24 k-points, 2 steps) to 81 s (24 k-points, 10 steps) on 16 vCPUs, summing to 4.0 min.", "r²SCAN+rVV10 single point with band energies, 3 runs (61 atoms, 24 k-points): from 18 s (bands at 15 k-points) to 64 s (bands at 82 k-points) on 16 vCPUs (Intel Xeon), summing to 2.1 min.", "Together these used 1.9 vCPU-hours."]}}